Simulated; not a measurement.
{"formula": "YSc2N3", "space_group": "P-3m1", "property": "point defect", "of": {"defect": "Y vacancy"}, "method": {"name": "r²SCAN supercell at one k-point, searched from several starting structures in PBEsol, corrected for its size, and set against HSE06's band edges", "program": "VASP 6.6.1, with our DFT code for the band edges and the permittivity, and pydefect 0.10.1 for the correction"}, "caution": "Some of these results are doubtful; see the notes after them.", "values": {"host_band_gap_eV": 0.91, "stable_charges": [3, -3], "transition_levels": [{"charges": "+3/-3", "above_valence_band_eV": 0.2, "below_conduction_band_eV": 0.72}], "formation_energy_with_fermi_level_at_valence_band_top_eV": {"+3": 5.31, "+2": 5.84, "+1": 6.39, "-3": 6.49}, "formation_energy_with_fermi_level_in_mid_gap_eV": 5.12, "growth_for_these_energies": {"favours_the_defect": "most", "chemical_potentials_from_elements_at_0_K_eV": {"Y": -2.89}, "in_equilibrium_with": ["the phases into which the crystal would decompose, in its place", "N₂ gas at 1000 K and 1 bar", "solid YN from the Materials Project"]}, "opposite_growth": {"chemical_potentials_from_elements_at_0_K_eV": {"Y": 0.0}, "in_equilibrium_with": ["the phases into which the crystal would decompose, in its place", "elemental Y"], "adds_to_formation_energy_eV": 2.89}, "capture_of_a_carrier": {"charge_before": 2, "captures": "hole", "zero_phonon_line_eV": 0.53, "relaxation_energy_eV": 0.98, "mean_phonon_energy_meV": 34, "huang_rhys_factor": 28.7, "classical_barrier_to_nonradiative_capture_eV": 0.05, "emission_peak_if_radiative_eV": null, "emission_width_at_300_K_eV": null}}, "structure": {"cell": {"a": 3.278, "c": 8.029}, "sites": [["Y", "1a", 0, 0, 0], ["Sc", "2d", "1/3", "2/3", 0.3404], ["N", "1b", 0, 0, 0.5], ["N", "2d", "1/3", "2/3", 0.8198]], "relaxed_in": "r²SCAN", "starting_structure": "a calculated one from the Open Quantum Materials Database"}, "ground_state": {"method": "r²SCAN", "program": "our DFT code", "energy_above_hull_meV_per_atom": 54, "magnetic_order": "none"}, "notes_on_the_results": {"notes": ["Charges from +3 to −3 were calculated, in a supercell of 54 atoms whose images lie 9.8 Å apart. There, at one mean-value k-point, away from Γ, VASP relaxed 28 defect structures with PBEsol, and then, with r²SCAN, the best at each charge that the defect held. A relaxation stops, often at its first step in the second functional, once it is predicted to gain under 4 meV more in the first or 8 meV in the second, and that gain is counted. One that runs out of steps may have up to 50 meV left. The size correction (after Kumagai and Oba) uses a static permittivity of 59.", "Aligned by the mean electrostatic potential, HSE06's valence-band top lies 0.42 eV below r²SCAN's, and its conduction-band bottom 0.13 eV above r²SCAN's, whose gap is 0.36 eV with the supercell's settings. Unless it is said below, a deep level stays put while those edges move, so its depth changes by that edge's shift.", "The level (+3/−3) takes more than one electron at once (negative U), and there the charge +2 lies 0.33 eV higher, +1 lies 0.69 eV higher, 0 lies 0.56 eV higher by a hydrogen-like estimate, −1 lies 0.37 eV higher by a hydrogen-like estimate and −2 lies 0.18 eV higher by a hydrogen-like estimate.", "At a charge of −3, its 6 nearest N (at first 2.38 Å away) move about 0.15 Å outwards. At a charge of +3, one N atom nearby moves 2.0 Å, and then has 2 N at 1.34 Å.", "At a charge of +1 it or the atoms near it can rearrange, but the best such structure that was found misses being stable by 0.69 eV where it comes nearest: one N atom nearby moves 2.4 Å, into the empty site, and then has 1 N at 1.29 Å.", "These energies put the crystal 54 meV per atom above its competing phases of other formulas, so it is taken as level with them, which narrows the chemical potentials' range or fixes them.", "At a charge of +2 the defect can capture a hole from the valence-band top, which frees 0.53 eV. The atoms then move, by 5.3 amu^½ Å in mass-weighted distance, and give 0.98 eV to phonons, which is more than that, so it gives off no light. Of that relaxation, 0.08 eV is the correction for the cell's size, mostly for the ions' polarisation beyond it. The motion and its forces are only those within the cell. By the forces that set off that motion, the phonons' mean energy is 34 meV, and so the Huang–Rhys factor is 29. The two states' parabolas cross 0.05 eV up, which is the classical barrier to capture without light. Any error in HSE06's gap passes into these energies. This capture is at the level (+3/+2), 0.53 eV above the valence-band top and 0.38 eV below the conduction-band bottom. That isn't among the levels above, since the state at a charge of +2 misses being stable by 0.33 eV where it comes nearest. In that state, with one unpaired electron and 67% of the atoms' spin on two N, one N atom nearby moves 2.3 Å, into the empty site, and then has 1 N at 1.22 Å. Stiff modes rule the phonons' mean energy, so the Huang–Rhys factor is a lower bound. In our tests in GaN, this method's emission peaks were 0.15 to 0.9 eV too low.", "At a charge of −1 or above, the vacancy's holes can bond the anions around it in many ways. So further starting structures brought those anions together, or moved one towards the empty site. The most promising new structures, if any, were also relaxed in r²SCAN, and count where it finds them clearly lower. A still lower one isn't ruled out. That near the valence-band top, and at so high a charge, (+3/−3) may not lie in the gap at all, given the error of the correction for the cell's size.", "N₂ is taken as no richer than at 1000 K and 1 bar, and all else is at 0 K. No growth is in equilibrium with so unstable a crystal. Its own atoms' chemical potentials are on average 0.05 eV higher than those that are used, and one element's may be many times that, which would shift the formation energies, but not the levels.", "The level (+3/−3) lies inside r²SCAN's own valence band, and would leave the gap if it moved with that edge to HSE06's. Only the nearest neighbours are listed, so longer bonds may be left out.", "The remaining notes are on the crystal's structure and ground state.", "In r²SCAN, a gap as narrow as this crystal's is often half the real one, or less."], "on_the_method": {"known_error": "This sort of defect wasn't checked systematically, but donors' levels deeper than 0.1 eV were 0.4 eV from measured ones on average, and anion vacancies' 0.6 eV; formation energies were 0.5 eV off for Schottky and Frenkel pairs, nearly all in halides, and a like calculation of neutral oxygen vacancies was 0.8 eV off."}}, "run_times": {"this_property": ["Our DFT code, r²SCAN single point (6 atoms, 144 k-points): 7 s on 4 vCPUs (Intel Xeon Platinum 8488C).", "Our DFT code, HSE06 single point with band energies (6 atoms, 243 k-points, bands at 1 k-point): 19 s on 16 vCPUs (AMD EPYC).", "Our DFT code, r²SCAN single point with band energies (6 atoms, 243 k-points, bands at 4 k-points): 4 s on 4 vCPUs (Intel Xeon 6975P-C).", "Our DFT code, r²SCAN DFPT Γ-point phonons, permittivity and Born charges with their ground state (6 atoms, 400 k-points, 1,176-point k-mesh for the density and further k-points of its own for the field's response): 26 s on 16 vCPUs (AMD EPYC).", "pydefect, finite-size charge corrections, 37 runs: 2 to 4 s each on 4 vCPUs, summing to 90 s.", "Its runs, timed or not, include those on the perfect crystal, and any on an element, but not those behind its hull of competing phases."]}}